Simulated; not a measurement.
{"formula": "ZrFeSi", "space_group": "Pnma", "property": "surface energy and work function", "of": {"face": "(1 0 0)", "termination": "Zr, with Fe at 1.07 Å beneath it as cut"}, "method": {"name": "r²SCAN on a slab", "program": "dft", "known_error": "In our r²SCAN tests on four faces of Fe and Ni, work functions were 0.25 to 1.0 eV too low, and Fe's mean surface energy matched measurement; other magnets' are untested."}, "notes": ["The slab was started in the crystal's magnetic order, and no other was tried at the face.", "The surface stress is rough: in our test on one face of a metal, it went from 0.8 to 1.9 N/m with the mesh and the thickness.", "The moments are sizes, for each element's outermost atoms, however deep those lie. Each is within a sphere whose radius is about 0.4 of its atom's shortest bond, so a change in that bond at the face changes the value by that alone.", "The cut isn't flat, but goes round some atoms.", "The cut breaks 21.4 Zr–Fe (3.00 to 3.02 Å), 21.4 Zr–Si (2.72 to 2.78 Å), 14.3 Zr–Zr (3.30 to 3.48 Å), 7.1 Fe–Fe (2.67 Å) and 7.1 Fe–Si (2.46 Å) bonds per nm², for the two new faces together.", "The slab is bare and stoichiometric. A learned potential (PET-OMat) chose its cut and starting positions, from which r²SCAN relaxed it. A reconstruction may have been missed, and no other thickness was tried.", "The remaining notes are on the crystal's structure and ground state.", "r²SCAN can give a metal moments that are too large, or that the real one lacks, and can choose the wrong order."], "structure": {"cell": {"a": 6.601, "b": 3.657, "c": 7.658}, "sites": [["Zr", "4c", -0.0326, 0.25, 0.1772], ["Fe", "4c", 0.3699, 0.25, 0.9405], ["Si", "4c", 0.2348, 0.25, 0.6248]], "relaxed_in": "r²SCAN", "starting_structure": "a calculated one from the Materials Project", "slab": {"atoms": 24, "thickness_A": 13.2, "surface_cell": {"a": 3.66, "b": 7.66, "gamma": 90.0}}}, "values": {"surface_energy_J_per_m2": 2.94, "work_function_eV": 2.88, "tensile_surface_stress_averaged_over_directions_N_per_m": 1.0, "outer_atoms_move_out_from_slab_middle_A": {"Zr": -0.24}, "moment_within_spheres_of_topmost_atoms_μB": {"Fe": 1.61}, "their_moment_within_spheres_in_the_crystal_μB": {"Fe": 2.35}}, "ground_state": {"method": "r²SCAN", "program": "dft", "energy_above_hull_meV_per_atom": 0, "magnetic_order": "ferromagnetic"}, "run_times": {"this_property": ["The learned potential PET-OMat, first guess at the structure, which DFT may not use (12 atoms): 9 s on 4 vCPUs (AMD EPYC).", "The learned potential PET-OMat, screening and relaxations of candidate slabs, 3 runs (at most 96 atoms): from 38 s (1 face) to 2.2 min (13 faces) on 16 vCPUs, summing to 4.7 min.", "r²SCAN relaxation in a fixed cell, 3 runs (spin-polarised, cell with vacuum): from 4.0 min (24 atoms, 50 k-points, 7 steps) to 7.3 min (36 atoms, 40 k-points, 6 steps) on 16 vCPUs (AMD EPYC), summing to 18 min.", "r²SCAN single point, 6 runs (spin-polarised): from 37 s (12 atoms, 1,215 k-points) to 8.4 min (36 atoms, 90 k-points, cell with vacuum) on 16 vCPUs (AMD EPYC), summing to 21 min.", "Together these used 12 vCPU-hours.", "These runs were for 3 cuts of its faces together."]}}